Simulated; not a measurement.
{"material": "Pt2Al3", "structure_type": "space group P-3m1", "space_group": "P-3m1 (164)", "method": "Plane-wave PAW DFT, on a perfect, fully ordered crystal. r²SCAN, PBEsol and RPBE each relaxed it at 0 K within its space group, and searched its primitive cell for a lower electronic or magnetic state. Each keeps its own lattice. The main method is r²SCAN, whose lattice and moments any further method takes, with no such search. Spin–orbit coupling is left out unless it's named. The linearised Boltzmann equation was solved with harmonic phonons and their couplings from density-functional perturbation theory. It leaves out thermal expansion, anharmonicity, defects, and scattering by other electrons or by spins. A mean resistivity is that of the mean conductivity. A mean free path is the Fermi surface's ρλ over the resistivity, unless it's weighted by the current.", "lab_check": "This method missed its lab check. At room temperature the main method differed from the measured phonon-limited resistivities of 10 compounds by a factor of 1.6 on average (7 too low). Studies of one compound can differ by 70%. It differed from 16 less certain values, most of which include defects' resistance, by a factor of 1.9 on average (15 too low).", "conventional_cell_by_method": {"r²SCAN": {"a_A": 4.2112, "c_A": 5.1934}, "PBEsol": {"a_A": 4.2044, "c_A": 5.1843}, "RPBE": {"a_A": 4.2645, "c_A": 5.2654}}, "primitive_cell_in_r²SCAN": {"vectors_A": [[4.2112, 0.0, 0.0], [-2.1056, 3.647, 0.0], [0.0, 0.0, 5.1934]], "fractional_sites": [["Al", 0.0, 0.0, 0.0], ["Al", 0.3333, 0.6667, 0.6471], ["Al", 0.6667, 0.3333, 0.3529], ["Pt", 0.3333, 0.6667, 0.1663], ["Pt", 0.6667, 0.3333, 0.8337]]}, "by_method": {"r²SCAN": {"resistivity_uohm_cm": {"295 K": {"along a": 5.03, "along c": 9.16, "mean": 5.92}, "373 K": {"along a": 6.59, "along c": 12.0, "mean": 7.76}, "673 K": {"along a": 12.4, "along c": 22.7, "mean": 14.6}}, "at_295_K": {"mean_free_path_nm": {"along a": 28.6, "along c": 31.2}, "current_weighted_mean_free_path_nm": {"along a": 30.3, "along c": 33.2}}, "on_the_0_K_Fermi_surface": {"electron_phonon_coupling": 0.173, "transport_coupling": {"along a": 0.173, "along c": 0.161}, "log_mean_phonon_meV": 20.6, "squared_plasma_energy_eV2": {"along a": 36.8, "along c": 18.6}}}, "PBEsol": {"resistivity_uohm_cm": {"295 K": {"along a": 5.16, "along c": 9.13, "mean": 6.04}, "373 K": {"along a": 6.76, "along c": 12.0, "mean": 7.9}, "673 K": {"along a": 12.7, "along c": 22.5, "mean": 14.9}}, "at_295_K": {"mean_free_path_nm": {"along a": 27.7, "along c": 30.1}, "current_weighted_mean_free_path_nm": {"along a": 29.4, "along c": 31.9}}, "on_the_0_K_Fermi_surface": {"electron_phonon_coupling": 0.169, "transport_coupling": {"along a": 0.169, "along c": 0.157}, "log_mean_phonon_meV": 19.9, "squared_plasma_energy_eV2": {"along a": 35.2, "along c": 18.4}}}, "RPBE": {"resistivity_uohm_cm": {"295 K": {"along a": 5.82, "along c": 10.4, "mean": 6.81}, "373 K": {"along a": 7.59, "along c": 13.5, "mean": 8.89}, "673 K": {"along a": 14.2, "along c": 25.4, "mean": 16.7}}, "at_295_K": {"mean_free_path_nm": {"along a": 25.3, "along c": 26.9}, "current_weighted_mean_free_path_nm": {"along a": 26.8, "along c": 28.6}}, "on_the_0_K_Fermi_surface": {"electron_phonon_coupling": 0.183, "transport_coupling": {"along a": 0.182, "along c": 0.171}, "log_mean_phonon_meV": 18.8, "squared_plasma_energy_eV2": {"along a": 33.9, "along c": 17.8}}}, "r²SCAN with spin–orbit coupling": {"resistivity_uohm_cm": {"295 K": {"along a": 5.53, "along c": 11.3, "mean": 6.67}, "373 K": {"along a": 7.25, "along c": 14.8, "mean": 8.74}, "673 K": {"along a": 13.7, "along c": 28.0, "mean": 16.5}}, "at_295_K": {"mean_free_path_nm": {"along a": 26.4, "along c": 27.8}, "current_weighted_mean_free_path_nm": {"along a": 27.4, "along c": 28.9}}, "on_the_0_K_Fermi_surface": {"electron_phonon_coupling": 0.177, "transport_coupling": {"along a": 0.177, "along c": 0.167}, "log_mean_phonon_meV": 20.5, "squared_plasma_energy_eV2": {"along a": 34.3, "along c": 15.8}}}}, "mean_resistivity_at_295_K": {"range_across_methods_as_percent_of_their_mean": 14.0, "over_copper's_in_the_same_functional": {"r²SCAN": 3.57, "PBEsol": 3.72, "RPBE": 3.65, "r²SCAN with spin–orbit coupling": 4.02}}, "convergence_in_r²SCAN_at_295_K": {"meshes": {"electrons": [16, 16, 12], "phonons": [4, 4, 3], "scattering": [16, 16, 12]}, "compared_with": "only a scattering mesh of half the divisions", "largest_change_of_the_resistivity_along_an_axis_percent": -0.1}, "run_times": ["r²SCAN relaxation of the crystal, with a search for lower electronic states, in the DFT code (5 atoms): 82 s on 16 vCPUs (AMD EPYC).", "PBEsol relaxation of the crystal, with a search for lower electronic states, in the DFT code (5 atoms): 45 s on 32 vCPUs (AMD EPYC).", "RPBE relaxation of the crystal, with a search for lower electronic states, in the DFT code (5 atoms): 47 s on 32 vCPUs (AMD EPYC).", "r²SCAN phonons and phonon-limited resistivity, in the DFT code, 2 runs (5 atoms): 674 to 863 s each on 32 vCPUs (AMD EPYC).", "PBEsol phonons and phonon-limited resistivity, in the DFT code, 2 runs (5 atoms): 320 to 432 s each on 32 vCPUs (AMD EPYC).", "RPBE phonons and phonon-limited resistivity, in the DFT code, 2 runs (5 atoms): 320 to 439 s each on 32 vCPUs (AMD EPYC).", "r²SCAN with spin–orbit coupling phonons and phonon-limited resistivity, in the DFT code, 2 runs (5 atoms): 2,509 to 3,515 s each on 32 vCPUs (AMD EPYC)."]}